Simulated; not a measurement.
{"series": "Monolayers of α-In₂Se₃'s type, with Te–Ga–Se–X–Te from the bottom", "what_changes": "the element X", "about": "These values are gathered from the members' own records, and the series may have further members that aren't given here. A pair of members is compared in the methods that have both. The methods disagree on it if two put it in opposite orders, each by more than any stated margin, and it's otherwise too close to tell if one is within that margin. Signs are counted likewise. A percentage is null where the mean size is within the margin. Agreement between methods doesn't show that they're right.", "quantities": [{"quantity": "the size of the polarisation, in pC/m", "methods_and_checks": ["Plane-wave PAW DFT in VASP, for free-standing layers with static nuclei, each in its method's own structure. Any values in HSE06 or the RPA are instead single points on the r²SCAN+rVV10 structures. Each layer's type of structure is assumed, and it may never have been made in that form. The cell is hexagonal, with 5 atoms. In the polar form the planes are stacked as AbBcA from the bottom, so that the lower metal is fourfold and the upper one sixfold, and reversal swaps those. The polar shift is the middle anion's height over the metals' mean. A metal counts as sixfold if its second distance to that anion is under 1.38 times its first, unless both metals' are over 1.3 times and they have slid over 0.3 of the lattice constant from the stacking AbCaB. The barrier is the top of the path over the polar form, with that form's lattice held. Polarisations, energies and gaps weren't checked against measurements. r²SCAN+rVV10's polar displacements are 21% off those measured in bulk crystals."], "members": [{"member": "GaInSeTe₂ (Te–Ga–Se–In–Te from the bottom)", "note": "In PBEsol and LDA its energies are single points with 18×18 k-points, which is finer than in most cases. Its own record lists a doubt.", "r²SCAN+rVV10": 10.12, "r²SCAN": 9.8, "PBEsol": 9.13, "LDA": 9.43, "HSE06": 10.29}, {"member": "Ga₂SeTe₂ (Te–Ga–Se–Ga–Te from the bottom)", "note": "In r²SCAN+rVV10 and r²SCAN it's unstable, and is left out. In r²SCAN+rVV10, r²SCAN, PBEsol and LDA another form lies lower. In PBEsol and LDA its path has a deeper well, and so a climb that is greater than the barrier. In r²SCAN+rVV10, r²SCAN, PBEsol and LDA its energies are single points with 18×18 k-points, which is finer than in most cases. Its own record lists a doubt.", "PBEsol": 7.86, "LDA": 8.13}], "agreement": {"margin": 0.1, "all methods": {"on_each_member's_sign": {"agree": 2, "disagree": 0}, "on_each_pair's_order": {"agree": 1, "disagree": 0}}, "LDA against PBEsol": {"on_each_member's_sign": {"agree": 2, "disagree": 0}, "on_each_pair's_order": {"agree": 1, "disagree": 0}, "mean_difference": 0.285, "mean_absolute_difference_as_percent_of_the_mean_size": 3.4, "mean_absolute_difference_in_changes_between_members_as_percent_of_their_mean_size": 2.4}}}, {"quantity": "the barrier to uniform reversal with the lattice held, in meV per cell", "methods_and_checks": ["Plane-wave PAW DFT in VASP, for free-standing layers with static nuclei, each in its method's own structure. Any values in HSE06 or the RPA are instead single points on the r²SCAN+rVV10 structures. Each layer's type of structure is assumed, and it may never have been made in that form. The cell is hexagonal, with 5 atoms. In the polar form the planes are stacked as AbBcA from the bottom, so that the lower metal is fourfold and the upper one sixfold, and reversal swaps those. The polar shift is the middle anion's height over the metals' mean. A metal counts as sixfold if its second distance to that anion is under 1.38 times its first, unless both metals' are over 1.3 times and they have slid over 0.3 of the lattice constant from the stacking AbCaB. The barrier is the top of the path over the polar form, with that form's lattice held. Polarisations, energies and gaps weren't checked against measurements. r²SCAN+rVV10's polar displacements are 21% off those measured in bulk crystals."], "members": [{"member": "GaInSeTe₂ (Te–Ga–Se–In–Te from the bottom)", "note": "In PBEsol and LDA its energies are single points with 18×18 k-points, which is finer than in most cases. Its own record lists a doubt.", "PBEsol": 439.77, "LDA": 450.97}, {"member": "Ga₂SeTe₂ (Te–Ga–Se–Ga–Te from the bottom)", "note": "In r²SCAN+rVV10 and r²SCAN it's unstable, and is left out. In r²SCAN+rVV10, r²SCAN, PBEsol and LDA another form lies lower. In PBEsol and LDA its path has a deeper well, and so a climb that is greater than the barrier. In r²SCAN+rVV10, r²SCAN, PBEsol and LDA its energies are single points with 18×18 k-points, which is finer than in most cases. Its own record lists a doubt.", "PBEsol": 5.14, "LDA": 10.2}], "agreement": {"margin": 0.5, "LDA against PBEsol": {"on_each_member's_sign": {"agree": 2, "disagree": 0}, "on_each_pair's_order": {"agree": 1, "disagree": 0}, "mean_difference": 8.13, "mean_absolute_difference_as_percent_of_the_mean_size": 3.7, "mean_absolute_difference_in_changes_between_members_as_percent_of_their_mean_size": 1.4}}}, {"quantity": "the energy with sixfold metals and the middle anion centred (AbCaB) over the polar form's, on that form's lattice, in meV per cell", "methods_and_checks": ["Plane-wave PAW DFT in VASP, for free-standing layers with static nuclei, each in its method's own structure. Any values in HSE06 or the RPA are instead single points on the r²SCAN+rVV10 structures. Each layer's type of structure is assumed, and it may never have been made in that form. The cell is hexagonal, with 5 atoms. In the polar form the planes are stacked as AbBcA from the bottom, so that the lower metal is fourfold and the upper one sixfold, and reversal swaps those. The polar shift is the middle anion's height over the metals' mean. A metal counts as sixfold if its second distance to that anion is under 1.38 times its first, unless both metals' are over 1.3 times and they have slid over 0.3 of the lattice constant from the stacking AbCaB. The barrier is the top of the path over the polar form, with that form's lattice held. Polarisations, energies and gaps weren't checked against measurements. r²SCAN+rVV10's polar displacements are 21% off those measured in bulk crystals."], "members": [{"member": "GaInSeTe₂ (Te–Ga–Se–In–Te from the bottom)", "note": "In PBEsol and LDA its energies are single points with 18×18 k-points, which is finer than in most cases. Its own record lists a doubt.", "r²SCAN+rVV10": 782.62, "r²SCAN": 865.38, "PBEsol": 629.98, "LDA": 592.06, "HSE06": 882.1}, {"member": "Ga₂SeTe₂ (Te–Ga–Se–Ga–Te from the bottom)", "note": "In r²SCAN+rVV10 and r²SCAN it's unstable, and is left out. In r²SCAN+rVV10, r²SCAN, PBEsol and LDA another form lies lower. In PBEsol and LDA its path has a deeper well, and so a climb that is greater than the barrier. In r²SCAN+rVV10, r²SCAN, PBEsol and LDA its energies are single points with 18×18 k-points, which is finer than in most cases. Its own record lists a doubt.", "PBEsol": 547.09, "LDA": 508.74}], "agreement": {"margin": 0.5, "all methods": {"on_each_member's_sign": {"agree": 2, "disagree": 0}, "on_each_pair's_order": {"agree": 1, "disagree": 0}}, "LDA against PBEsol": {"on_each_member's_sign": {"agree": 2, "disagree": 0}, "on_each_pair's_order": {"agree": 1, "disagree": 0}, "mean_difference": -38.1, "mean_absolute_difference_as_percent_of_the_mean_size": 6.5, "mean_absolute_difference_in_changes_between_members_as_percent_of_their_mean_size": 0.5}}}, {"quantity": "the polar shift, in Å", "methods_and_checks": ["Plane-wave PAW DFT in VASP, for free-standing layers with static nuclei, each in its method's own structure. Any values in HSE06 or the RPA are instead single points on the r²SCAN+rVV10 structures. Each layer's type of structure is assumed, and it may never have been made in that form. The cell is hexagonal, with 5 atoms. In the polar form the planes are stacked as AbBcA from the bottom, so that the lower metal is fourfold and the upper one sixfold, and reversal swaps those. The polar shift is the middle anion's height over the metals' mean. A metal counts as sixfold if its second distance to that anion is under 1.38 times its first, unless both metals' are over 1.3 times and they have slid over 0.3 of the lattice constant from the stacking AbCaB. The barrier is the top of the path over the polar form, with that form's lattice held. Polarisations, energies and gaps weren't checked against measurements. r²SCAN+rVV10's polar displacements are 21% off those measured in bulk crystals."], "members": [{"member": "GaInSeTe₂ (Te–Ga–Se–In–Te from the bottom)", "note": "In PBEsol and LDA its energies are single points with 18×18 k-points, which is finer than in most cases. Its own record lists a doubt.", "r²SCAN+rVV10": 0.344, "r²SCAN": 0.344, "PBEsol": 0.363, "LDA": 0.362}, {"member": "Ga₂SeTe₂ (Te–Ga–Se–Ga–Te from the bottom)", "note": "In r²SCAN+rVV10 and r²SCAN it's unstable, and is left out. In r²SCAN+rVV10, r²SCAN, PBEsol and LDA another form lies lower. In PBEsol and LDA its path has a deeper well, and so a climb that is greater than the barrier. In r²SCAN+rVV10, r²SCAN, PBEsol and LDA its energies are single points with 18×18 k-points, which is finer than in most cases. Its own record lists a doubt.", "PBEsol": 0.411, "LDA": 0.409}], "agreement": {"margin": 0.01, "all methods": {"on_each_member's_sign": {"agree": 2, "disagree": 0}, "on_each_pair's_order": {"agree": 1, "disagree": 0}}, "LDA against PBEsol": {"on_each_member's_sign": {"agree": 2, "disagree": 0}, "on_each_pair's_order": {"agree": 1, "disagree": 0}, "mean_difference": -0.0015, "mean_absolute_difference_as_percent_of_the_mean_size": 0.4, "mean_absolute_difference_in_changes_between_members_as_percent_of_their_mean_size": 2.1}}}, {"quantity": "the gap, in eV", "methods_and_checks": ["Plane-wave PAW DFT in VASP, for free-standing layers with static nuclei, each in its method's own structure. Any values in HSE06 or the RPA are instead single points on the r²SCAN+rVV10 structures. Each layer's type of structure is assumed, and it may never have been made in that form. The cell is hexagonal, with 5 atoms. In the polar form the planes are stacked as AbBcA from the bottom, so that the lower metal is fourfold and the upper one sixfold, and reversal swaps those. The polar shift is the middle anion's height over the metals' mean. A metal counts as sixfold if its second distance to that anion is under 1.38 times its first, unless both metals' are over 1.3 times and they have slid over 0.3 of the lattice constant from the stacking AbCaB. The barrier is the top of the path over the polar form, with that form's lattice held. Polarisations, energies and gaps weren't checked against measurements. r²SCAN+rVV10's polar displacements are 21% off those measured in bulk crystals."], "members": [{"member": "GaInSeTe₂ (Te–Ga–Se–In–Te from the bottom)", "note": "In PBEsol and LDA its energies are single points with 18×18 k-points, which is finer than in most cases. Its own record lists a doubt.", "r²SCAN+rVV10": 0.718, "r²SCAN": 0.721, "PBEsol": 0.4, "PBEsol with spin–orbit coupling": 0.154, "LDA": 0.371, "HSE06": 1.035}, {"member": "Ga₂SeTe₂ (Te–Ga–Se–Ga–Te from the bottom)", "note": "In r²SCAN+rVV10 and r²SCAN it's unstable, and is left out. In r²SCAN+rVV10, r²SCAN, PBEsol and LDA another form lies lower. In PBEsol and LDA its path has a deeper well, and so a climb that is greater than the barrier. In r²SCAN+rVV10, r²SCAN, PBEsol and LDA its energies are single points with 18×18 k-points, which is finer than in most cases. Its own record lists a doubt.", "PBEsol": 0.575, "PBEsol with spin–orbit coupling": 0.3, "LDA": 0.501}], "agreement": {"margin": 0.02, "all methods": {"on_each_member's_sign": {"agree": 2, "disagree": 0}, "on_each_pair's_order": {"agree": 1, "disagree": 0}}, "PBEsol with spin–orbit coupling against PBEsol": {"on_each_member's_sign": {"agree": 2, "disagree": 0}, "on_each_pair's_order": {"agree": 1, "disagree": 0}, "mean_difference": -0.261, "mean_absolute_difference_as_percent_of_the_mean_size": 53.4, "mean_absolute_difference_in_changes_between_members_as_percent_of_their_mean_size": 16.6}, "LDA against PBEsol": {"on_each_member's_sign": {"agree": 2, "disagree": 0}, "on_each_pair's_order": {"agree": 1, "disagree": 0}, "mean_difference": -0.0515, "mean_absolute_difference_as_percent_of_the_mean_size": 10.6, "mean_absolute_difference_in_changes_between_members_as_percent_of_their_mean_size": 25.7}}}]}